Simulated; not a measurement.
{"formula": "Ti5NbIr2", "space_group": "P-4m2", "property": "relaxed structure and formation energy", "method": {"name": "r²SCAN", "program": "dft", "known_error": "On alloys and other crystals with few anions or none in our tests, it missed measured formation enthalpies by 0.05 eV per atom and volumes by 1.5% on average. Its competing phases and elements may have used one too. Put on one zero, their energies agreed within 0.13 meV per atom in nine of ten, but about one magnetic run in fifty ended in another state."}, "notes": ["A learned potential took the relaxation's first steps, and DFT finished it. No distortion of lower symmetry was looked for, except any that an order of spins or orbitals brings, so the crystal may be unstable against one.", "The values with spin–orbit coupling rest on a further run, with no atom moved and the spins started along c. All the others leave it out.", "The hull is built from a list of measured and predicted phases of these elements, in the same method. Most of those were relaxed by a learned potential and then loosely by DFT, which in a few left the potential's cell as it was.", "In our tests the cohesive energies of 22 transition metals missed by 0.4 eV per atom on average, and a compound carries its elements' errors in proportion.", "The states at the Fermi level are averaged over about 0.1 eV.", "A label such as Ti1 counts that element's sites, in the structure's order.", "The formation energy is relative to ω-Ti (lower in r²SCAN than its usual form), bcc Nb and fcc Ir.", "Our list of phases has no other structure of this formula, so none was compared."], "caution": "Some of these results are doubtful; see the notes after them.", "values": {"formation_energy_eV_per_atom": -0.607, "energy_above_hull_meV_per_atom": 0, "cohesive_energy_eV_per_atom": 6.12, "band_gap_eV": 0.0, "states_at_fermi_level_per_eV_per_atom": 0.92, "unenhanced_sommerfeld_coefficient_mJ_per_K2_per_mol_of_atoms": 2.16, "density_g_per_cm3": 9.38, "volume_Å3_per_atom": 15.86, "magnetic_order": "antiferromagnetic", "kind_of_order_is_decided_in_this_method": false, "net_moment_μB_per_formula_unit": 0.0, "formation_energy_with_spin_orbit_eV_per_atom": -0.616, "band_gap_with_spin_orbit_eV": 0.0, "states_at_fermi_level_with_spin_orbit_per_eV_per_atom": 0.91, "dimensions_of_bonding": 3, "is_polar": false, "nearest_neighbours_Å": {"Ti–Nb": 2.48, "Ti–Ti": 2.53, "Ti–Ir": 2.78}, "neighbours": {"Ti1": "2 Nb at 2.48 Å (180° apart), 4 Ir at 2.82 Å and 8 Ti at 3.08 Å", "Ti2": "8 Ti (2 at 2.53 and 6 at 3.03 to 3.09 Å), 4 Ir (1 at 2.78, 1 at 2.79 and 2 at 2.83 Å) and 2 Nb at 3.09 Å", "Nb": "10 Ti (2 at 2.48 and 8 at 3.09 Å, the nearest two 180° apart) and 4 Ir at 2.81 Å", "Ir": "10 Ti at 2.78 to 2.83 Å and 2 Nb at 2.81 Å [icosahedron]"}, "lowest_mixture_of_other_formulas": [{"formula": "Ti3Ir", "space_group": "Pm-3n", "share_of_atoms": 0.5, "formation_energy_eV_per_atom": -0.614, "structure_is_from": "the Materials Project"}, {"formula": "Ti2NbIr", "space_group": "Ama2", "share_of_atoms": 0.5, "formation_energy_eV_per_atom": -0.597, "structure_is_from": "OQMD"}], "energy_above_that_mixture_meV_per_atom": -2}, "structure": {"cell": {"a": 5.056, "c": 4.963}, "sites": [["Ti", "1a", 0, 0, 0], ["Ti", "4k", 0.2498, 0.5, 0.2465], ["Nb", "1d", 0, 0, 0.5], ["Ir", "2g", 0, 0.5, 0.7474]], "relaxed_in": "r²SCAN", "before_relaxation": {"source": "a calculated one from the Open Quantum Materials Database", "space_group": "P-4m2", "cell": {"a": 5.033, "c": 5.007}, "sites": [["Ti", "1a", 0, 0, 0], ["Ti", "4k", 0.2493, 0.5, 0.2471], ["Nb", "1d", 0, 0, 0.5], ["Ir", "2g", 0, 0.5, 0.7492]]}}, "notes_on_the_results": {"notes": ["The relaxed crystal is itself among the listed phases, one from OQMD.", "The magnetic order is undecided, since the lowest states are too close to rank with confidence. DFT often gives a metal weak moments that the real one lacks, so this one's may not be real."]}, "run_times": {"relaxation_and_ground_state": ["The learned potential PET-MAD, first guess at the structure, which DFT may not use (8 atoms): 10 s on 4 vCPUs (AMD EPYC).", "r²SCAN single point, 10 runs: from 14 s (8 atoms, 360 k-points, light settings) to 1.8 min (16 atoms, 180 k-points, spin-polarised, light settings) on 4 vCPUs (AMD EPYC), summing to 7.1 min.", "r²SCAN single point, 9 runs (spin-polarised): from 13 s (16 atoms, 196 k-points, light settings) to 50 s (16 atoms, 180 k-points, light settings) on 16 vCPUs (AMD EPYC), summing to 4.8 min.", "r²SCAN relaxation (8 atoms, 288 k-points, spin-polarised, 5 steps): 18 s on 16 vCPUs (AMD EPYC).", "r²SCAN single point (16 atoms, 192 k-points, spin-polarised, light settings): 18 s on 16 vCPUs (AMD EPYC).", "r²SCAN single point with band energies (16 atoms, 384 k-points, bands at 108 k-points, spin-polarised): 66 s on 16 vCPUs (AMD EPYC).", "r²SCAN single point with density of states (16 atoms, 64 k-points, 512-point k-mesh for the density of states, spin-polarised): 27 s on 16 vCPUs (AMD EPYC).", "r²SCAN+SOC single point with density of states (16 atoms, 64 k-points, 512-point k-mesh for the density of states): 3.6 min on 16 vCPUs (AMD EPYC).", "Together these used 3.3 vCPU-hours."]}}